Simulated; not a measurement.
{"formula": "FeV3Sb2(PO4)6", "space_group": "P1", "property": "refractive index and optical absorption", "method": {"name": "r²SCAN+U by independent particles, moved to HSE06's gap, without excitons, local fields, phonons or spin–orbit coupling", "program": "dft", "known_error": "We have no test on magnets, and in our tests on 54 other crystals with direct gaps over 1.2 eV, it missed the refractive index measured below the gap by 3% on average."}, "notes": ["HSE06 can hold up moments and open a false gap in a compound that is really a metal, as many with one d electron or a mixed valence are.", "The onsets share the error of HSE06's gap. In our tests on 44 magnetic insulators of 3d metals, HSE06 missed the measured gap, mostly an edge of absorption, by 0.7 eV on average, and was usually too wide.", "Coordinates of k are in the reciprocal axes of the conventional cell.", "The remaining notes are on the crystal's structure and ground state.", "In our tests on oxides, the gap in r²SCAN with a U missed measured ones by 0.5 eV on average, and was about as often too wide as too narrow.", "r²SCAN+U can choose the wrong magnetic order, or give one to a crystal that really has none.", "With a U, an order of the d orbitals can distort a crystal far more than it really does."], "caution": "Some of these results are doubtful; see the notes after them.", "structure": {"cell": {"a": 8.574, "b": 8.591, "c": 8.87, "alpha": 61.44, "beta": 89.93, "gamma": 60.08}, "sites": [["Fe", "1a", 0, 0, 0], ["V", "1a", 0.2992, 0.3997, 0.9023], ["V", "1a", 0.5074, 0.9882, 0.5132], ["V", "1a", 0.8011, 0.3997, 0.4021], ["Sb", "1a", 0.1349, 0.7271, 0.4128], ["Sb", "1a", 0.6375, 0.7244, 0.9197], ["P", "1a", 0.1182, 0.4772, 0.219], ["P", "1a", 0.1966, 0.8985, 0.7177], ["P", "1a", 0.4049, 0.8992, 0.2168], ["P", "1a", 0.616, 0.1887, 0.7178], ["P", "1a", 0.6955, 0.1875, 0.219], ["P", "1a", 0.9058, 0.4771, 0.7206], ["O", "1a", 0.0431, 0.104, 0.5484], ["O", "1a", 0.0721, 0.4961, 0.7283], ["O", "1a", 0.0946, 0.6766, 0.2143], ["O", "1a", 0.1463, 0.501, 0.0427], ["O", "1a", 0.1762, 0.8887, 0.8925], ["O", "1a", 0.2262, 0.7054, 0.7252], ["O", "1a", 0.2262, 0.8844, 0.2164], ["O", "1a", 0.2836, 0.283, 0.3867], ["O", "1a", 0.3536, 0.1029, 0.0453], ["O", "1a", 0.3912, 0.8814, 0.7138], ["O", "1a", 0.432, 0.3454, 0.7277], ["O", "1a", 0.4438, 0.8878, 0.3906], ["O", "1a", 0.5409, 0.3073, 0.0478], ["O", "1a", 0.5664, 0.7046, 0.2233], ["O", "1a", 0.5918, 0.0181, 0.7133], ["O", "1a", 0.6513, 0.3073, 0.5459], ["O", "1a", 0.6737, 0.0468, 0.3934], ["O", "1a", 0.7263, 0.344, 0.2263], ["O", "1a", 0.7322, 0.6738, 0.7192], ["O", "1a", 0.7809, 0.0454, 0.8902], ["O", "1a", 0.8507, 0.4979, 0.5471], ["O", "1a", 0.8882, 0.0149, 0.2139], ["O", "1a", 0.9305, 0.4995, 0.2281], ["O", "1a", 0.9354, 0.2824, 0.8918]], "relaxed_in": "r²SCAN+U (U = 2.5 eV on Fe and 1 eV on V)", "starting_structure": "a calculated one from the Materials Project"}, "values": {"refractive_index_at_long_wavelengths": 1.82, "electronic_permittivity": 3.31, "refractive_index_at_589_nm": 1.88, "refractive_index_at_589_nm_by_polarisation": {"at 40° from b": 1.84, "at 9° from a": 1.86, "nearly perpendicular to the ab plane": 1.95}, "birefringence_at_long_wavelengths": 0.086, "birefringence_at_589_nm": 0.116, "abbe_number": null, "onset_of_direct_absorption_at_1_per_μm_eV": 2.44, "onset_above_band_gap_eV": 0.07, "onset_of_direct_absorption_at_10_per_μm_eV": 4.71, "direct_absorption_at_589_nm_per_μm": 0, "efficiency_of_an_ideal_solar_cell_0.5_μm_thick_by_direct_absorption_percent": 9.5}, "ground_state": {"method": "r²SCAN+U", "program": "dft", "energy_above_hull_meV_per_atom": 50, "magnetic_order": "ferrimagnetic", "kind_of_order_is_decided_in_this_method": false}, "notes_on_the_results": {"notes": ["Every transition is moved up by 1.22 eV, which makes the least direct gap 2.38 eV, as in HSE06. That is also its band gap, to within 0.02 eV.", "The transition across r²SCAN+U's least direct gap, at the zone-boundary point k = (0.5, 0, −0.5), is forbidden or nearly so: its Kane energy 2|p|²/m is under 0.01 eV. No transition at that point up to 3.0 eV higher has a mean Kane energy of 1 eV.", "The polarisations' onsets lie close together: their spread, from where one reaches 1 per μm to where all do, is 0.05 eV.", "Up to 9 eV, the mean ε₂, smoothed by 0.1 eV, has peaks of 0.49 at 2.6 eV, 2.2 at 6.0 eV, 2.7 at 7.4 eV and 2.6 at 8.7 eV.", "The mean index rises by 0.1157 from 656 to 486 nm, for an Abbe number of 7.6, which doesn't count, since the crystal absorbs at or near those wavelengths.", "Sunlight (AM1.5G) offers 7.9 mA/cm² above the band gap of 2.37 eV, of which a film 500 nm thick on a mirror, with no reflection at its front, absorbs 5.0. With only the radiative loss of a perfect absorber with that gap, a film's efficiency would be 9.5%. That is as uncertain as the absorption near the edge.", "The shift exceeds the gap that it corrects, so the strength of the absorption near the edge is uncertain. Where that absorption is strong, the index is uncertain too, even at long wavelengths. In a magnet one shift for all transitions is crude, and those within an ion's own shell, which colour many such crystals, are missing. If p, d or f levels of Sb form a band edge, spin–orbit coupling mixes them, which can brighten a weak or forbidden transition, though not one that parity forbids.", "The remaining notes are on the crystal's structure and ground state.", "The crystal's relaxation began in space group R3 with 36 atoms in the primitive cell, and didn't keep that symmetry.", "The magnetic order is undecided, since the lowest states are too close to rank with confidence."]}, "run_times": {"this_property": ["HSE06 single point with band energies (36 atoms, 3×3×3 k-mesh, bands at 10 k-points, spin-polarised): 2.6 min on 32 vCPUs (AMD EPYC).", "r²SCAN+U single point with independent-particle optics (36 atoms, 144 k-points, 72-point k-mesh for the optics, 254 bands, k·p interpolation between the k-points, spin-polarised): 6.0 min on 16 vCPUs (AMD EPYC).", "r²SCAN+U single point with independent-particle optics (36 atoms, 144 k-points, 1 k-point for the optics, 66 empty bands, spin-polarised): 8.4 min on 16 vCPUs (AMD EPYC).", "Together these used 5.3 vCPU-hours."]}}